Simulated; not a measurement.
{"formula": "Ca2Os2I", "space_group": "P6_3/mmc", "property": "electric field gradients and quadrupole couplings", "method": {"name": "r²SCAN+rVV10", "program": "dft", "known_error": "These runs use's own PAW data, which differ from the ground state's."}, "notes": ["The gradients are for atoms at rest. Vzz is the tensor's principal value of largest size. A coupling is the size of eQVzz/h, for the isotope's tabulated quadrupole moment Q (Stone, IAEA, INDC(NDS)-0833, 2021).", "Spin–orbit coupling is left out, which can move the gradients at and beside Os and I. In our tests it moved some heavy elements' by next to nothing, and Bi's in Bi₂Se₃ by over half.", "We haven't compared a gradient at Os with measurement, so the known error doesn't cover it."], "caution": "Some of these results are doubtful; see the notes after them.", "structure": {"cell": {"a": 4.127, "c": 17.846}, "sites": [["Ca", "4e", 0, 0, 0.1179], ["Os", "4f", "1/3", "2/3", 0.508], ["I", "2c", "1/3", "2/3", 0.25]], "relaxed_in": "r²SCAN+rVV10", "starting_structure": "a calculated one, made by putting other elements into a structure from the Materials Project or the Crystallography Open Database and relaxing it with the learned potential PET-OMat"}, "values": {"sites": {"Ca": {"Vzz_1e21_V_per_m2": -0.39, "asymmetry": 0.0, "isotope": "43Ca", "quadrupole_coupling_size_MHz": 0.387, "highest_NQR_line_MHz": 0.083}, "Os": {"Vzz_1e21_V_per_m2": 8.67, "asymmetry": 0.0, "Vzz_axis": "along c", "isotope": "189Os", "quadrupole_coupling_size_MHz": 180, "highest_NQR_line_MHz": 90.2}, "I": {"Vzz_1e21_V_per_m2": 7.78, "asymmetry": 0.0, "isotope": "127I", "quadrupole_coupling_size_MHz": 129, "highest_NQR_line_MHz": 38.8}}}, "ground_state": {"method": "r²SCAN+rVV10", "program": "dft", "energy_above_hull_meV_per_atom": 0, "magnetic_order": "none"}, "notes_on_the_results": {"notes": ["By Löwdin's projections in the DFT code, Os's d orbitals hold 6.94 electrons, and dxy + dx²−y² − (dxz + dyz)/2 − dz² is −0.11, with z along the axis of Vzz. These counts move charge from anions to cations, so they compare only between sites with like neighbours, and to about 0.03 electron. A positive imbalance makes Vzz more positive, but uneven p orbitals, which aren't counted, often outweigh it.", "At Ca and I, a coarser mesh of k-points may change the gradient by up to a quarter, or by 0.04 × 10²¹ V/m² where it is small."]}, "run_times": {"this_property": ["r²SCAN+rVV10 single point with electric field gradients (10 atoms, 2,000 k-points): 1.8 min on 4 vCPUs (Intel Xeon).", "r²SCAN+rVV10 single point with electric field gradients on a coarser k-mesh as a check (10 atoms, 1,024 k-points): 52 s on 4 vCPUs (Intel Xeon).", "r²SCAN+rVV10 single point (10 atoms, 432 k-points): 40 s on 4 vCPUs (Intel Xeon).", "Together these used 13 vCPU-minutes."]}}